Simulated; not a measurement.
{"formula": "Np2O2BrCl", "space_group": "P4mm", "property": "electric field gradients and quadrupole couplings", "method": {"name": "r²SCAN+U (U = 1 eV on Np)", "program": "dft", "known_error": "In our tests on 74 crystals, none a known magnet or with a U, 83 quadrupole couplings lay typically 10% from the measured ones, but small ones can be far off, and in four salts with nearly degenerate d orbitals Fe's Mössbauer splittings were mostly 1.6 to 3 times too large."}, "notes": ["The gradients are for atoms at rest. Vzz is the tensor's principal value of largest size. A coupling is the size of eQVzz/h, for the isotope's tabulated quadrupole moment Q (Stone, IAEA, INDC(NDS)-0833, 2021). A site's number counts its element's sites in the structure's order.", "Spin–orbit coupling is left out, which can move the gradients at and beside Np. In our tests it moved some heavy elements' by next to nothing, and Bi's in Bi₂Se₃ by over half.", "The remaining notes are on the crystal's structure and ground state.", "The ground state's moments on neptunium are the spins alone, without the orbital moments that spin–orbit coupling brings. The real moments on neptunium, and their order, may be quite different, or they may vanish.", "r²SCAN+U can choose the wrong magnetic order, or give one to a crystal that really has none."], "caution": "Some of these results are doubtful; see the notes after them.", "structure": {"cell": {"a": 4.046, "c": 7.242}, "sites": [["Np", "1a", 0, 0, 0], ["Np", "1b", 0.5, 0.5, 0.3389], ["O", "2c", 0.5, 0, 0.1714], ["Br", "1a", 0, 0, 0.5453], ["Cl", "1b", 0.5, 0.5, 0.8213]], "relaxed_in": "r²SCAN+U (U = 1 eV on Np)", "starting_structure": "a calculated one from the Open Quantum Materials Database"}, "values": {"sites": {"Np1": {"Vzz_1e21_V_per_m2": null}, "Np2": {"Vzz_1e21_V_per_m2": null}, "O": {"Vzz_1e21_V_per_m2": -0.54, "asymmetry": 0.26, "isotope": "17O", "quadrupole_coupling_size_MHz": 0.336, "highest_NQR_line_MHz": 0.099}, "Br": {"Vzz_1e21_V_per_m2": -0.91, "asymmetry": 0.87, "isotope": "79Br", "quadrupole_coupling_size_MHz": 6.81, "highest_NQR_line_MHz": 3.81}, "Cl": {"Vzz_1e21_V_per_m2": -2.27, "asymmetry": 0.04, "Vzz_axis": "at 70° to its shortest bond (to Np)", "isotope": "35Cl", "quadrupole_coupling_size_MHz": 4.48, "highest_NQR_line_MHz": 2.24}}}, "ground_state": {"method": "r²SCAN+U", "program": "dft", "energy_above_hull_meV_per_atom": 5, "magnetic_order": "ferromagnetic", "kind_of_order_is_decided_in_this_method": false}, "notes_on_the_results": {"notes": ["In 10²¹ V/m², Vzz comes out as +19.9 (asymmetry 0.02) at Np1 and +27.3 (asymmetry 0.02) at Np2. That isn't given as a value, since the f shell may be partly filled, and this calculation can't be relied on for which of its orbitals are filled.", "By Löwdin's projections, Cl's p orbital along the axis of Vzz holds 1.84 electrons, and the two across it 1.80 each on average. These counts move charge from anions to cations, so they compare only between sites with like neighbours, and to about 0.03 electron. In our tests an imbalance of under 0.2 electron followed the gradient poorly.", "The gradients are those of the magnetic state, whose order, uneven filling of the orbitals or slight distortion can give a site a gradient or an asymmetry that the structure's symmetry forbids. Where it makes a site's atoms differ, the largest is given. Vzz runs from −0.54 to −0.38 at O. An NQR line leaves out the hyperfine field of that order, which would split it.", "Where the asymmetry is near 1, Vzz's sign and axis say little.", "The remaining notes are on the crystal's structure and ground state.", "The magnetic order is undecided, since the lowest states are too close to rank with confidence.", "The gap depends on the order: in r²SCAN+U and on the same k-points, another state, with opposed spins and no net moment, has a gap that is 0.36 eV wider.", "An order of the f orbitals shifts atoms by up to 0.03 Å, which is averaged out in the structure that is given.", "The electrons with a U may settle in several states, and this is the lowest that a search found in this cell."]}, "run_times": {"this_property": ["r²SCAN+U single point with electric field gradients (6 atoms, 512 k-points, spin-polarised): 2.0 min on 16 vCPUs (Intel Xeon).", "r²SCAN+U single point (6 atoms, 512 k-points, spin-polarised): 95 s on 16 vCPUs (Intel Xeon).", "Together these used 57 vCPU-minutes."]}}